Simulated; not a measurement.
{"formula": "Sr6RhN", "space_group": "C2/m", "property": "magnetic ground state among collinear orders", "method": {"name": "r²SCAN+rVV10", "program": "dft", "known_error": "On metals with no moment on V to Ni or in an f shell in our tests, it told rightly whether a magnet has a net moment or is an antiferromagnet in 4 of 7, gave moments to 7 of 18 that have no magnetic order, and made weak magnets' moments several times too large. Its competing phases and elements may have used any of our builds. Put on one zero, their energies agreed within 0.13 meV per atom in nine of ten, but about one magnetic run in fifty ended in another state."}, "notes": ["The moments are spins alone, and a site's is that within a sphere whose radius is about 0.4 of its atom's shortest bond.", "The polarisation is averaged over about 0.1 eV.", "r²SCAN+rVV10 can give a metal moments that are too large, or that the real one lacks, and can choose the wrong order."], "caution": "Some of these results are doubtful; see the notes after them.", "values": {"magnetic_order": "ferromagnetic", "kind_of_order_is_decided_in_this_method": false, "net_moment_μB_per_formula_unit": 0.18, "magnetisation_T": 0.007, "site_moments_μB": {"Rh": 0.07}, "spin_polarisation_at_fermi_level_percent": 10, "list_of_orders": [{"order": "parallel spins", "energy_meV_per_magnetic_atom": 0}, {"order": "no moments", "energy_meV_per_magnetic_atom": 51}]}, "structure": {"cell": {"a": 7.125, "b": 12.613, "c": 6.983, "beta": 108.01}, "sites": [["Sr", "4i", 0.2582, 0, 0.7209], ["Sr", "8j", 0.2201, 0.3554, 0.7412], ["Rh", "2a", 0, 0, 0], ["N", "2d", 0, 0.5, 0.5]], "relaxed_in": "r²SCAN+rVV10", "starting_structure": "a calculated one from the Alexandria database"}, "ground_state": {"method": "r²SCAN+rVV10", "program": "dft", "energy_above_hull_meV_per_atom": 71}, "notes_on_the_results": {"notes": ["By their coarse meshes of k-points, the list's energies can be several meV off.", "The magnetic order is undecided, since no order with opposed spins was tried. The values are for parallel spins.", "This is the lowest state found from two collinear starts. The list's distances and energies, per Rh, are from rougher runs with fewer k-points, on the structure relaxed from parallel spins. With the two compared states relaxed and with the full k-points, the best other state lies 34 meV per Rh higher."]}}